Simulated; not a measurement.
{"formula": "RbSb", "space_group": "P2_1/c", "property": "Bader charges", "method": {"name": "r²SCAN+rVV10, with Bader's analysis of the density", "program": "our DFT code", "known_error": "In our tests on over 100 crystals, our DFT code's and VASP's mean charges of an element differed by 0.01 e in the median, and by about 0.3 e at most, in perchlorates, where our DFT code's match a calculation with all the electrons."}, "notes": ["A Bader charge is not an oxidation state: in a salt it's usually smaller, and in an alloy it also counts how the atoms share the space.", "Our own script averages the atoms' charges, and gives any maximum of the density on a bond between two like atoms of a non-metal or metalloid to those atoms.", "The values leave out spin–orbit coupling.", "The remaining notes are on the crystal's structure and ground state.", "Without spin–orbit coupling, a narrow gap in r²SCAN+rVV10 of a compound of Sb, Te, Hg or Tl can be too wide as well as too narrow."], "structure": {"cell": {"a": 7.355, "b": 7.141, "c": 13.813, "beta": 114.13}, "sites": [["Rb", "4e", 0.2153, 0.0953, 0.3337], ["Rb", "4e", 0.2416, 0.6713, 0.5298], ["Sb", "4e", 0.3279, 0.172, 0.6282], ["Sb", "4e", 0.3279, 0.5948, 0.2843]], "relaxed_in": "r²SCAN+rVV10", "starting_structure": "a measured one from the Crystallography Open Database"}, "values": {"mean_charges_e": {"Rb": 0.74, "Sb": -0.74}, "mean_basin_volumes_Å3": {"Rb": 31.8, "Sb": 50.9}}, "ground_state": {"method": "r²SCAN+rVV10", "program": "our DFT code", "energy_above_hull_meV_per_atom": 0, "magnetic_order": "none"}, "run_times": {"this_property": ["Our DFT code, r²SCAN+rVV10 single point with Bader charges (16 atoms, 60 k-points): 20 s on 16 vCPUs (AMD EPYC)."]}}